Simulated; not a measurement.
{"formula": "Ti2AuAl", "space_group": "P4/mmm", "property": "orbital make-up of the electronic states", "method": {"name": "r²SCAN, with Löwdin's projections of the states", "program": "our DFT code", "known_error": "In our tests on 61 crystals, our DFT code and VASP agreed within 0.05 eV on a centre and 1 point on a share nine times in ten, but another choice of orbitals often changes a share by 10 to 60% of itself, and typically moves a centre by 0.1 eV, or by 0.3 for an early metal's d and 0.7 for a metal's p."}, "notes": ["Our DFT code projects the states on free atoms' orbitals, made orthogonal by Löwdin's method, and our own script averages over energy, so counts and shares are approximate.", "A shell's centre is the mean energy of the middle 80% of its filled states, over all its element's atoms, and its marks are the means around their 10% and 90% points. Its count includes its share of the bonds, so a formally empty shell has one too.", "Energies are from the Fermi level, and states are counted down to −12 eV, or −17 for Ti 3d and Al 3p. A shell may have gaps between its marks, so its centre is a mean and needn't be a level. Weight in a distant band can pull a mark far out, and the centre too.", "Densities of states are of both spins, and are converged to about 5%, except beside narrow peaks and in dips. Those at the Fermi level are averaged over about 0.1 eV, so beside a steep edge they take in its tail.", "The rest of the states lies in shells that aren't named, such as most elements' outer s, or in no orbital, as between the atoms. Most metals' empty p shells aren't projected on, so their neighbours' counts and shares take in part of that weight.", "These states are calculated without spin–orbit coupling, which would split Au 5d.", "The remaining notes are on the crystal's structure and ground state.", "r²SCAN can give a metal moments that are too large, or that the real one lacks, and can choose the wrong order."], "caution": "The crystal's structure or ground state is in some doubt; see the notes after the results.", "values": {"filled_shells": {"Ti 3d": {"electrons_per_atom": 2.9, "centre_eV": -1.61, "lower_mark_eV": -4.9, "upper_mark_eV": -0.3}, "Au 5d": {"electrons_per_atom": 9.5, "centre_eV": -5.51, "lower_mark_eV": -6.2, "upper_mark_eV": -4.0}, "Al 3p": {"electrons_per_atom": 2.6, "centre_eV": -3.07, "lower_mark_eV": -6.5, "upper_mark_eV": -0.7}}, "states_at_the_fermi_level_per_eV_per_atom": 0.52, "mean_states_per_eV_per_atom_in_ranges_from_the_fermi_level": {"−1.5 to 0 eV": 0.8, "−0.3 to 0 eV": 0.61, "0 to 0.3 eV": 0.47, "0 to 1.5 eV": 0.78}, "shares_at_the_fermi_level_percent": {"Ti 3d": 75, "Al 3p": 12, "Au 5d": 5, "the rest": 8}, "states_at_the_fermi_level_per_eV_per_atom_of_its_element": {"Ti 3d": 0.78, "Au 5d": 0.11, "Al 3p": 0.24}}, "structure": {"cell": {"a": 3.929, "c": 4.231}, "sites": [["Ti", "2e", 0, 0.5, 0.5], ["Au", "1a", 0, 0, 0], ["Al", "1c", 0.5, 0.5, 0]], "relaxed_in": "r²SCAN", "starting_structure": "a calculated one from the Open Quantum Materials Database"}, "ground_state": {"method": "r²SCAN", "program": "our DFT code", "energy_above_hull_meV_per_atom": 0, "magnetic_order": "ferromagnetic", "kind_of_order_is_decided_in_this_method": false}, "notes_on_the_results": {"notes": ["Within 1.5 eV of the Fermi level the density of states, per eV and atom and averaged over about 0.1 eV, is highest (1.25) at the upper end of that range. Within 1.5 eV of the Fermi level it is lowest (0.46) at +0.20 eV.", "The remaining notes are on the crystal's structure and ground state.", "The magnetic order is undecided, since the lowest states are too close to rank with confidence."]}, "run_times": {"this_property": ["Our DFT code, r²SCAN single point with density of states (4 atoms, 9×9×9 k-mesh, 4,624-point k-mesh for the density of states, spin-polarised): 43 s on 4 vCPUs (AMD EPYC)."]}}